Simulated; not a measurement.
{"formula": "Ag3CuI4", "space_group": "I-42m", "property": "lattice thermal conductivity", "of": {"temperature_K": 600}, "method": {"name": "the phonons' Boltzmann equation with three-phonon, four-phonon and isotope scattering, and wave-like tunnelling between branches, on forces from r²SCAN+rVV10", "program": "The DFT code, phono3py 4.13 and FourPhonon 1.3, with our own scripts for the force constants", "known_error": "In our tests near 300 K, some in PBEsol, crystals that were too anharmonic for this method or had imaginary modes came out at 0.3 to 4 times the measured value."}, "notes": ["Ag and Cu are ordered here on sites with like surroundings, over which a real sample may mix them at random. The conductivity is the ordered model's. Scattering by disorder is left out, so the disordered alloy's may be several times lower, above all where it mixes unlike masses.", "An element's sites are numbered in the order in which the structure lists them.", "Wavevectors q are in the reciprocal axes of the conventional cell.", "The values leave out spin–orbit coupling.", "The remaining notes are on the crystal's structure and ground state.", "r²SCAN binds monovalent Cu in halides too weakly against divalent Cu and the metal, by 0.3 to 0.5 eV for each Cu atom in our tests against measurement. So it makes the real CuCl, CuBr and CuI unstable, and halides with less Cu too stable.", "r²SCAN+rVV10 puts Cu's and Ag's filled d levels too high, so such a compound's gap is typically 1 to 2 eV too narrow, and can close.", "With spin–orbit coupling a gap in r²SCAN+rVV10 is usually too narrow, so it needn't be nearer the real one than the gap without."], "caution": "Some of these results are doubtful; see the notes after them.", "structure": {"cell": {"a": 6.388, "c": 12.708}, "sites": [["Ag", "2a", 0, 0, 0], ["Ag", "4d", 0, 0.5, 0.25], ["Cu", "2b", 0, 0, 0.5], ["I", "8i", 0.2344, 0.2344, 0.382]], "relaxed_in": "r²SCAN+rVV10", "starting_structure": "a calculated one from the Alexandria database"}, "values": {"conductivity_W_per_m_K": null}, "ground_state": {"method": "r²SCAN+rVV10", "program": "dft", "energy_above_hull_meV_per_atom": 26, "magnetic_order": "none"}, "notes_on_the_results": {"notes": ["The conductivity isn't settled, since in displacements as large as thermal motion's at 600 K the cubic forces are 50.1% of the harmonic ones, and we trust force constants of the lattice at rest only up to 30%. The fitted force constants give no imaginary phonon.", "Its phonons' widths are on average 52.8% of their frequencies, counting none as over 100%, where we trust this perturbation theory only up to 8%. Without four-phonon scattering, whose calculated rates are unsure once they are so high, the mean width would be 17.9%. The solution itself came to 0.27 W/(m K), as a mean over directions. That and the figures below may be far off, and count as no values. In our tests, crystals that were too anharmonic mostly came out at 0.4 to 0.9 times their measured conductivities, but CuI at 4 times. The force constants were fitted to the forces in 140 randomly displaced supercells, with Born charges found by perturbation theory with r²SCAN.", "By direction, the solution came to 0.27 W/(m K) in the plane of a and b, and 0.27 along c.", "The heat capacity is 1.27 MJ/(m³ K). In displacements as large as classical thermal motion's, the cubic forces are 50% of the harmonic ones. The strongest bonds set that figure, which says little of a loosely held atom. Over all the modes, most of which carry little heat, the phonons' widths are on average 52.8% of their frequencies, and would be 17.9% without four-phonon scattering. Four-phonon collisions make 60% of the scattering of those that carry the heat.", "Half of the heat is carried by phonons below 18 cm⁻¹, and nine tenths below 69, in a spectrum that reaches 145 and whose widest gap runs from 131 to 139. Half is carried by free paths of over 1.0 nm, in modes that hold 1.6% of the heat capacity. Half is carried by phonons that are faster than 1.1 km/s, and half by those that live longer than 0.62 ps. These medians follow whichever modes still carry the heat, so more scattering can raise them.", "By frequency, in steps of 10 cm⁻¹ from zero, the shares of the heat are 27, 25, 7, 6, 7, 9, 11 and 4%, with 5% above 80. By branch, counted from the lowest at each wavevector, the first 6 carry 24, 24, 4, 1, 4 and 3%, and the other 18 together 40%.", "These are the 8 modes with the largest shares of the heat on this mesh of 1,210 wavevectors, each with its number of equivalent wavevectors, its frequency, speed and lifetime, and their joint share: branch 2 at q = (1/11, 0, 0), ×4, 5 cm⁻¹, 1.1 km/s, 25 ps, 4.4%; branch 1 at q = (1/11, 0, 0), ×4, 5 cm⁻¹, 1.1 km/s, 19 ps, 3.3%; branch 2 at q = (1/11, 0, 1/5), ×8, 10 cm⁻¹, 1.2 km/s, 7.2 ps, 3.1%; branch 1 at q = (1/11, 0, 1/5), ×8, 5 cm⁻¹, 0.74 km/s, 19 ps, 2.9%; branch 1 at q = (2/11, 1/11, 1/5), ×16, 10 cm⁻¹, 1.2 km/s, 4.6 ps, 2.6%; branch 2 at q = (2/11, 1/11, 1/5), ×16, 11 cm⁻¹, 1.2 km/s, 4.1 ps, 2.4%; branch 2 at q = (1/11, 1/11, 0), ×4, 9 cm⁻¹, 1.3 km/s, 11 ps, 2.4%; branch 2 at q = (1/11, 1/11, 1/5), ×8, 7 cm⁻¹, 0.84 km/s, 11 ps, 1.9%. The modes nearest Γ also stand for the longer waves that the mesh misses, so their shares, and those of the lowest frequencies, depend on the mesh. The four-phonon rates are sampled at random, so the lifetime and share of a mode that is scattered mostly that way can be far off.", "It would be 64% higher without four-phonon scattering, the same with one isotope of each element, and the same by relaxation times, which treat every collision as resisting the flow. Tunnelling between modes gives 77% of it, or 0.21 W/(m K), which is left out of the shares of the heat above. Our own correction for the longest sound waves, which phono3py's mesh samples poorly, gives 2% of the conductivity. In grains of 100 nm, whose walls scatter every phonon, it is 0.26 W/(m K), or 96% as much. That includes 0.21 W/(m K) of tunnelling, which was calculated again with the walls' scattering added to the modes' widths. Of the heat in those grains, tunnelling aside, half is carried below 22 cm⁻¹ and nine tenths below 69, and the lowest three branches carry 50%. Tunnelling isn't calculated again for the mean values without four-phonon scattering and with one isotope of each element, but is held at 0.21 W/(m K).", "By the fitted force constants, the lowest optical mode at Γ is 19 cm⁻¹, moving the atoms mostly perpendicular to c, with 60% of its kinetic energy on Ag (31% on Ag2 and 29% on Ag1) and 39% on I; and the lowest mode of the waves that double the cell, at q = (1/2, 1/2, 0), is 16 cm⁻¹, moving the atoms mostly perpendicular to c, with 56% of its kinetic energy on Ag (56% on Ag2) and 44% on I. Under 40 cm⁻¹ the fit can be off by tens of cm⁻¹, and can hide a weak instability. A mode can be low because its atoms are heavy, so these shares needn't show which atom is held most loosely.", "At 600 K its phonons are strongly damped. Heat then also shifts their frequencies, which is left out, and can change the value by a third or more.", "A separate calculation of its harmonic spectrum, by frozen waves, found no imaginary mode at its own wavevectors."]}, "run_times": {"this_property": ["Drawing of randomly displaced supercells: 2 s on 4 vCPUs (Intel Xeon).", "r²SCAN+rVV10 single point, 128 runs: from 6 s (32 atoms, 2×2×2 k-mesh) to 72 s (40 atoms, 12 k-points) on 16 vCPUs, summing to 45 min.", "r²SCAN+rVV10 single point, 16 runs (24 atoms, 9 k-points): 39 to 56 s each on 4 vCPUs (Intel Xeon), summing to 13 min.", "r²SCAN DFPT permittivity and Born charges with their ground state (8 atoms, 75 k-points, further k-points of its own for the field's response): 46 s on 16 vCPUs (Intel Xeon).", "phono3py and FourPhonon, phonon Boltzmann transport with three-phonon scattering and randomly sampled four-phonon processes, after a fit of force constants to given forces (8 atoms, 1,210 three-phonon q-points): 2.9 min on 16 vCPUs (AMD EPYC).", "Together these used 14 vCPU-hours."]}}